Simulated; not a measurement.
{"formula": "Cu3VS4", "space_group": "P-43m", "property": "point defect", "of": {"defect": "Si on V's site"}, "method": {"name": "r²SCAN supercell at one k-point, searched from several starting structures in PBEsol, corrected for its size, and set against HSE06's band edges", "program": "VASP 6.6.1, with our DFT code for the band edges and the permittivity, and pydefect 0.10.1 for the correction", "known_error": "Twenty-four acceptors' levels were 0.26 eV from measured ones on average, and mostly too deep; formation energies were 0.5 eV off for Schottky and Frenkel pairs, nearly all in halides, and a like calculation of neutral oxygen vacancies was 0.8 eV off."}, "notes": ["The remaining notes are on the crystal's structure and ground state.", "r²SCAN puts Cu's and Ag's filled d levels too high, so such a compound's gap is typically 0.6 to 1.1 eV too narrow, and can close."], "caution": "Some of these results are doubtful; see the notes after them.", "values": {"host_band_gap_eV": 2.04, "stable_charges": [0, -1], "transition_levels": [{"charges": "0/-1", "above_valence_band_eV": 0.8, "below_conduction_band_eV": 1.23}], "formation_energy_with_fermi_level_at_valence_band_top_eV": {"+1": 2.34, "0": 1.49, "-1": 2.29}, "formation_energy_with_fermi_level_in_mid_gap_eV": 1.27, "growth_for_these_energies": {"favours_the_defect": "most", "chemical_potentials_from_elements_at_0_K_eV": {"Si": -2.11, "V": -3.56}, "in_equilibrium_with": ["solid Cu₃SiS₄ from Alexandria"]}, "unpaired_electrons": {"0": 1, "-1": 0}}, "structure": {"cell": {"a": 5.375}, "sites": [["Cu", "3c", 0, 0.5, 0.5], ["V", "1b", 0.5, 0.5, 0.5], ["S", "4e", 0.2632, 0.2632, 0.2632]], "relaxed_in": "r²SCAN", "starting_structure": "a measured one from the Crystallography Open Database"}, "ground_state": {"method": "r²SCAN", "program": "our DFT code", "energy_above_hull_meV_per_atom": 0, "magnetic_order": "none"}, "notes_on_the_results": {"notes": ["Charges from +3 to −1 were calculated, in a supercell of 64 atoms whose images lie 10.8 Å apart. There, at one mean-value k-point, away from Γ, VASP relaxed 14 defect structures with PBEsol, and then, with r²SCAN, the best at each charge that the defect held. A relaxation stops, often at its first step in the second functional, once it is predicted to gain under 4 meV more in the first or 8 meV in the second, and that gain is counted. One that runs out of steps may have up to 50 meV left. The size correction (after Kumagai and Oba) uses a static permittivity of 7.2.", "Aligned by the mean electrostatic potential, HSE06's valence-band top lies 0.58 eV below r²SCAN's, and its conduction-band bottom 0.26 eV above r²SCAN's, whose gap is 1.20 eV with the supercell's settings. Unless it is said below, a deep level stays put while those edges move, so its depth changes by that edge's shift.", "At a charge of −1, it has 4 S at 2.16 Å and 6 Cu at 2.78 Å, where V had 4 S at 2.20 Å and 6 Cu at 2.69 Å. At a charge of 0, with one unpaired electron, it has 4 S at 2.15 Å and 6 Cu at 2.75 to 2.80 Å, where V had 4 S at 2.20 Å and 6 Cu at 2.69 Å.", "The following capture's numbers are only for information, and aren't settled, since its level may in truth be shallow. At a charge of 0 the defect can capture an electron from the conduction-band bottom, which frees 1.23 eV. The atoms then move, by 0.4 amu^½ Å in mass-weighted distance, and give 0.02 eV to phonons, so the emission peaks at 1.21 eV. They relax too little within the cell for the phonons' energy to be told from noise, but by a classical estimate the band is 0.08 eV wide at half its height at 300 K. The two states' parabolas cross 18.1 eV up, which is the classical barrier to capture without light. Any error in HSE06's gap passes into these energies.", "With the Fermi level at the valence-band top, the formation energy is 3.94 eV at a charge of +3 and 2.96 eV at +2. By these runs those charges are never stable, and in a larger cell the defect may not keep them.", "At a charge of +1, where it isn't stable, the last carriers may be the band's own, which only so small a cell holds near the defect. The depth of the level (0/−1) is nearly all the valence-band top's move to HSE06's and the size correction, so it may in truth be shallow. Only the nearest neighbours are listed, so longer bonds may be left out."]}, "run_times": {"this_property": ["Our DFT code, r²SCAN single point (8 atoms, 54 k-points): 7 s on 4 vCPUs (AMD EPYC).", "Our DFT code, HSE06 single point with band energies (8 atoms, 5×5×5 k-mesh, bands at 4 k-points): 64 s on 16 vCPUs (AMD EPYC).", "Our DFT code, r²SCAN single point with band energies (8 atoms, 128 k-points, bands at 4 k-points): 7 s on 4 vCPUs (AMD EPYC).", "Our DFT code, r²SCAN DFPT Γ-point phonons, permittivity and Born charges with their ground state (8 atoms, 5×5×5 k-mesh, further k-points of its own for the field's response): 19 s on 16 vCPUs (AMD EPYC).", "pydefect, finite-size charge corrections, 22 runs: 2 to 4 s each on 4 vCPUs, summing to 58 s.", "Its runs, timed or not, include those on the perfect crystal, and any on an element, but not those behind its hull of competing phases."]}}